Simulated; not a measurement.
{"formula": "NaIO3", "space_group": "Pnma", "property": "elastic stiffness", "method": {"name": "r²SCAN, from the stresses under strains of about 1% with the atoms relaxed, at 0 K", "program": "dft", "known_error": "In our tests of r²SCAN on semiconductors and insulators without moments, the bulk modulus was typically 6% from the measured one (167 crystals), and the shear modulus 4%, mostly too high (57)."}, "notes": ["The constants are the independent ones, in Voigt's notation, with x along a and y in the plane of a and b.", "The first three moduli are a polycrystal's, as Hill's means of Reuss's and Voigt's bounds, and they give the sound speeds and the Debye temperature. The hydrostatic bulk modulus is a single crystal's, in the limit of zero pressure. The minimum conductivity is Cahill's estimate of what vibrations alone would carry in the same solid fully disordered, at high temperature, and isn't the crystal's.", "An elastically stable crystal can still have unstable vibrations.", "The values leave out spin–orbit coupling.", "The remaining notes are on the crystal's structure and ground state.", "The gap in r²SCAN is typically 20 to 30% too narrow, by our tests."], "structure": {"cell": {"a": 6.4, "b": 8.066, "c": 5.726}, "sites": [["Na", "4a", 0, 0, 0], ["I", "4c", 0.0108, 0.25, 0.4887], ["O", "4c", 0.0938, 0.25, 0.7904], ["O", "8d", 0.1654, 0.0823, 0.3643]], "relaxed_in": "r²SCAN", "starting_structure": "a measured one from the Crystallography Open Database"}, "values": {"bulk_modulus_GPa": 34.1, "shear_modulus_GPa": 21.1, "young_modulus_GPa": 52.5, "poisson_ratio": 0.24, "elastically_stable": true, "elastic_constants_GPa": {"C11": 68.4, "C12": 17.4, "C13": 16.7, "C22": 43.9, "C23": 30.2, "C33": 73.7, "C44": 37.7, "C55": 19.3, "C66": 16.4}, "density_g_per_cm3": 4.45, "hydrostatic_bulk_modulus_GPa": 33.3, "bulk_modulus_bounds_GPa": [33.3, 35.0], "shear_modulus_bounds_GPa": [19.4, 22.8], "universal_anisotropy_index": 0.93, "bulk_over_shear_modulus": 1.62, "young_moduli_along_x_y_z_GPa": [61.1, 29.8, 52.6], "linear_compressibilities_along_x_y_z_per_TPa": [9.43, 15.6, 5.05], "longitudinal_sound_speed_km_per_s": 3.74, "transverse_sound_speed_km_per_s": 2.18, "mean_sound_speed_km_per_s": 2.42, "debye_temperature_K": 293, "minimum_lattice_thermal_conductivity_W_per_m_K": 0.75}, "measured": ["Measured: density 4.277 g/cm³ (orthorhombic, 290.65 K).", "Measured: density 4.28 g/cm³ (orthorhombic, 298 K).", "Measured: density 4.27 g/cm³ (288 to 298 K)."], "ground_state": {"method": "r²SCAN", "program": "dft", "energy_above_hull_meV_per_atom": 0, "magnetic_order": "none"}, "run_times": {"this_property": ["r²SCAN relaxation in a fixed cell for the elastic constants, 7 runs (20 atoms, 72 k-points): from 9 s (3 steps) to 19 s (5 steps) on 16 vCPUs (AMD EPYC), summing to 1.8 min."]}}